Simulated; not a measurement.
{"formula": "LiCoGe", "space_group": "P4/nmm", "property": "relaxed structure and formation energy", "method": {"name": "r²SCAN", "program": "dft", "known_error": "On alloys and other crystals with few anions or none in our tests, it missed measured formation enthalpies by 0.05 eV per atom and volumes by 1.5% on average. Its competing phases and elements may have used any of our builds. Put on one zero, their energies agreed within 0.13 meV per atom in nine of ten, but about one magnetic run in fifty ended in another state."}, "notes": ["A learned potential took the relaxation's first steps, and DFT finished it. No distortion of lower symmetry was looked for, except any that an order of spins or orbitals brings, so the crystal may be unstable against one.", "The hull is built from a list of measured and predicted phases of these elements, in the same method. Most of those were relaxed by a learned potential and then loosely by DFT, which in a few left the potential's cell as it was.", "In our tests the cohesive energies of 22 transition metals missed by 0.4 eV per atom on average, and a compound carries its elements' errors in proportion.", "The states at the Fermi level are averaged over about 0.1 eV.", "The formation energy is relative to bcc Li, ferromagnetic fcc Co (lower in r²SCAN than its usual form) and diamond Ge.", "Our list of phases has no other structure of this formula, so none was compared.", "r²SCAN puts the magnetic metals Cr, Fe and Co too low in energy beside many of their compounds, so one that has been made can seem unstable, most of all where that element is among its competing phases. In our tests, the formation energies of CoSb, Co₂P, Zr₂Co, HfCo₂, FeGe, FeSi and Cr₃Si lay about 0.1 to 0.2 eV per atom above measured ones, but those of Pt's alloys with Cr or Fe (CrPt₃, FePt, FePt₃ and Fe₃Pt) lay about as far below."], "structure": {"origin_choice": 2, "cell": {"a": 3.783, "c": 6.124}, "sites": [["Li", "2c", 0.25, 0.25, 0.3303], ["Co", "2a", 0.75, 0.25, 0], ["Ge", "2c", 0.25, 0.25, 0.7854]], "relaxed_in": "r²SCAN", "before_relaxation": {"source": "a calculated one from the Alexandria database", "space_group": "P4/nmm", "origin_choice": 2, "cell": {"a": 3.811, "c": 6.135}, "sites": [["Li", "2c", 0.25, 0.25, 0.3301], ["Co", "2a", 0.75, 0.25, 0], ["Ge", "2c", 0.25, 0.25, 0.7809]]}}, "values": {"formation_energy_eV_per_atom": -0.228, "energy_above_hull_meV_per_atom": 0, "cohesive_energy_eV_per_atom": 3.62, "band_gap_eV": 0.0, "states_at_fermi_level_per_eV_per_atom": 0.28, "unenhanced_sommerfeld_coefficient_mJ_per_K2_per_mol_of_atoms": 0.65, "density_g_per_cm3": 5.25, "volume_Å3_per_atom": 14.61, "magnetic_order": "none", "dimensions_of_bonding": 3, "is_polar": false, "nearest_neighbours_Å": {"Co–Ge": 2.3, "Li–Ge": 2.77}, "neighbours": {"Li": "5 Ge (4 at 2.77 and 1 at 2.79 Å), 4 Co at 2.77 Å and 4 Li at 3.39 Å [1 more Ge at 3.34 Å]", "Co": "4 Ge at 2.30 Å, 4 Co at 2.67 Å and 4 Li at 2.77 Å", "Ge": "4 Co at 2.30 Å and 5 Li (4 at 2.77 and 1 at 2.79 Å) [1 more Li at 3.34 Å]"}, "shortest_distances_of_other_pairs_Å": {"Ge–Ge": 3.75}, "lowest_mixture_of_other_formulas": [{"formula": "Li9Ge4", "space_group": "C2/m", "share_of_atoms": 0.481, "formation_energy_eV_per_atom": -0.388, "structure_is_by_analogy": true}, {"formula": "CoGe", "space_group": "Pnma", "share_of_atoms": 0.37, "formation_energy_eV_per_atom": -0.104, "structure_is_by_analogy": true}, {"formula": "Co", "share_of_atoms": 0.148}], "energy_above_that_mixture_meV_per_atom": -2}, "notes_on_the_results": {"notes": ["The relaxed crystal is itself among the listed phases, one from Alexandria.", "No lower state came from starting with parallel or opposed spins.", "Its electrons could fill whole bands, but these overlap the next by at least 1.02 eV."]}, "run_times": {"relaxation_and_ground_state": ["The learned potential PET-OMat, first guess at the structure, which DFT may not use (6 atoms): 10 s on 4 vCPUs (AMD EPYC).", "r²SCAN single point, 13 runs: from 5 s (6 atoms, 400 k-points, light settings) to 65 s (12 atoms, 250 k-points, spin-polarised, light settings) on 4 vCPUs, summing to 3.8 min.", "r²SCAN relaxation (6 atoms, 392 k-points, 5 steps): 17 s on 4 vCPUs (Intel Xeon Platinum 8488C).", "r²SCAN single point with band energies (6 atoms, 512 k-points, bands at 233 k-points): 17 s on 4 vCPUs (Intel Xeon 6975P-C).", "Together these used 18 vCPU-minutes."]}}